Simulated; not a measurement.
{"conductor": "NiAl (CsCl type)", "boundary": "Σ5 (210)[001] symmetric tilt boundary", "disorientation_deg": 36.9, "guest": "F as an interstitial", "series": ["The resistance that guests add to the Σ5 (210)[001] symmetric tilt boundary of NiAl (CsCl type)", "The resistance that F adds to conductors' grain boundaries"], "method": "Landauer transmission at zero bias between two semi-infinite perfect crystals, from plane-wave PAW DFT in our DFT code, in r²SCAN, PBEsol and LAK (the meta-GGA of Lebeda, Aschebrock and Kümmel), all on one structure. The junction's potential comes from a slab of 79 atoms, with about 15 Å or more of each crystal, k-points that span 38 Å or more, a Gaussian smearing of 0.1 eV and no search for lower electronic states. Each crystal's potential comes from a bulk run of its own. The plane waves fade out smoothly around 570 eV in r²SCAN, 510 eV in PBEsol and 570 eV in LAK. The conductance per area, G, is averaged over the electrons' energies at 300 K, with the atoms at rest, and is summed over 1,040 inequivalent k-points in r²SCAN, which the program refined. With G₁ and G₂ the perfect crystals' ballistic conductances, the specific resistance is 1/G − (1/G₁ + 1/G₂)/2, a formula that takes the arriving electrons' directions to be randomised. 1 fΩ m² is 10⁻¹⁵ Ω m². Those sizes and methods are of the cell with 5.45 guests per nm². The clean boundary has the same cutoffs, in its own repeat.", "structure_found_by": "The clean boundary is flat, ordered and at 0 K. 932 trials on interatomic potentials, ranked by the learned potential PET-MAD, proposed its forms, at the crystal's own composition. r²SCAN relaxed the best in a periodic bicrystal, whose boundaries are about 14 Å apart, and this is the lowest that ended soundly, or the simplest that ties with it. It was then set between two perfect crystals at r²SCAN's lattice, which were held at the offset of that bicrystal's grains, and r²SCAN relaxed the 21 Å between them again, in a slab with about 7 Å or more of each. At 1.36 guests per nm², a learned potential proposed the guest's sites, r²SCAN relaxed 8 of them, and the lowest sound one was taken. Each denser cell starts from that site in a smaller repeat, with no new search, so it needn't be the lowest form at its coverage, and whether it would form wasn't calculated. Every cell was relaxed as a bicrystal with guests at one of its two boundaries, whose grains could part and slide, and then between perfect crystals as the clean one was. The guests are an ordered array, and not a random one. The dilute guest had no moment over 0.1 μB, so no cell has spin.", "tests": "On 15 ordered grain boundaries in 11 conductors, 25 Å of each crystal in the slab changed the resistance by at most 0.5%. Relaxing a region about 10 Å thicker around each of those boundaries changed its resistance by at most 2%. As a second code, SIESTA with TBtrans repeated 200 of our smaller ordered boundaries in PBEsol, on the same structures and by the same formula. Of those, 95 had a guest, and 183 were drawn at random. It gave no result on 2 more. Our DFT code's whole resistance differed from SIESTA's by a median 1.3%, and by at most 20%. In seven null tests, in which the guest was the host's own atom in a shaken supercell, the resistance came within 1.5% of the clean boundary's, and our margin for a real change is twice that. Without the refined run, what the guests add in the main method moved by a median 0.2% of the clean boundary's resistance, and by at most 3%, in 51 cells of 19 cases. A null test at copper's coherent twin was then 3.6% off, so without that run the margin is 7% at a boundary that reflects under a tenth.", "lab_check": "We found no usable measurement of what a known amount of an impurity adds to a boundary's resistance. On elemental metals' clean boundaries this method missed its lab check, as in earlier studies, since real polycrystals resisted up to several times as much.", "the_dilute_site": {"about": "In r²SCAN, PBEsol and RPBE, on r²SCAN's structures, scaled to each method's lattice, at a fixed length and at 0 K. A negative energy favours the boundary over the guest's lowest such site in the bulk. In 20 tests, twice the area moved such an energy by about 0.04 eV on average (3 to 6% of the mean size), and by 0.2 eV at most. The lab check above isn't of these energies.", "sort": "an added atom", "distance_from_the_boundary's_plane_A": 0.65, "segregation_energy_eV": {"r²SCAN": -2.04, "PBEsol": -2.04, "RPBE": -1.9}}, "by_coverage": [{"guests_per_nm2": 1.36, "guests'_spacing_along_their_rows_and_between_those_A": [8.6, 8.6], "doubts": ["Some of these results are doubtful; see the notes after them."], "results": {"r²SCAN": {"specific_resistance_fOhm_m2": 0.96, "conductance_per_fOhm_m2": 0.5146, "perfect_crystal's_ballistic_conductance_per_fOhm_m2": 1.02, "percent_of_channels_reflected": 49.4, "program's_estimate_of_the_k_sum's_error_in_the_conductance_percent": 0.7}, "PBEsol": {"specific_resistance_fOhm_m2": 0.916, "conductance_per_fOhm_m2": 0.528, "perfect_crystal's_ballistic_conductance_per_fOhm_m2": 1.02, "percent_of_channels_reflected": 48.4, "program's_estimate_of_the_k_sum's_error_in_the_conductance_percent": 0.7}, "LAK": {"specific_resistance_fOhm_m2": 1.0, "conductance_per_fOhm_m2": 0.5028, "perfect_crystal's_ballistic_conductance_per_fOhm_m2": 1.01, "percent_of_channels_reflected": 50.4, "program's_estimate_of_the_k_sum's_error_in_the_conductance_percent": 0.7}}, "clean_boundary's_specific_resistance_fOhm_m2": {"r²SCAN": 0.817, "PBEsol": 0.783, "LAK": 0.851}, "added_resistance_fOhm_m2": {"r²SCAN": 0.143, "PBEsol": 0.133, "LAK": 0.151}, "added_as_percent_of_the_clean": {"r²SCAN": 17, "PBEsol": 17, "LAK": 18}, "agreement": "All 3 methods with a value have it raise the resistance, by 17% to 18%.", "in_r²SCAN": {"guest's_neighbours_within_1.25_times_its_shortest_bonds_A": {"Al": [1.9, 1.9, 1.92]}, "widening_over_the_clean_boundary_A": 0.11, "grains'_slide_from_the_start_A": 0.15, "largest_change_in_a_distance_under_3.5_A_from_the_start_A": 0.07, "guest's_Bader_charge_e": -1.09}, "notes_on_the_results": {"doubts": ["In r²SCAN and PBEsol and LAK this cell or the clean one lacks the second, refined self-consistent run, so their difference is less sure."]}}, {"guests_per_nm2": 2.73, "guests'_spacing_along_their_rows_and_between_those_A": [5.7, 6.4], "doubts": ["Some of these results are doubtful; see the notes after them."], "results": {"r²SCAN": {"specific_resistance_fOhm_m2": 1.21, "conductance_per_fOhm_m2": 0.4566, "perfect_crystal's_ballistic_conductance_per_fOhm_m2": 1.02, "percent_of_channels_reflected": 55.1, "program's_estimate_of_the_k_sum's_error_in_the_conductance_percent": 0.7}, "PBEsol": {"specific_resistance_fOhm_m2": 1.15, "conductance_per_fOhm_m2": 0.4709, "perfect_crystal's_ballistic_conductance_per_fOhm_m2": 1.02, "percent_of_channels_reflected": 54.0, "program's_estimate_of_the_k_sum's_error_in_the_conductance_percent": 0.7}, "LAK": {"specific_resistance_fOhm_m2": 1.27, "conductance_per_fOhm_m2": 0.4423, "perfect_crystal's_ballistic_conductance_per_fOhm_m2": 1.01, "percent_of_channels_reflected": 56.3, "program's_estimate_of_the_k_sum's_error_in_the_conductance_percent": 0.8}}, "clean_boundary's_specific_resistance_fOhm_m2": {"r²SCAN": 0.817, "PBEsol": 0.783, "LAK": 0.851}, "added_resistance_fOhm_m2": {"r²SCAN": 0.39, "PBEsol": 0.363, "LAK": 0.422}, "added_as_percent_of_the_clean": {"r²SCAN": 48, "PBEsol": 46, "LAK": 50}, "agreement": "All 3 methods with a value have it raise the resistance, by 46% to 50%.", "in_r²SCAN": {"guest's_neighbours_within_1.25_times_its_shortest_bonds_A": {"Al": [1.87, 1.9, 2.0]}, "widening_over_the_clean_boundary_A": 0.32, "grains'_slide_from_the_start_A": 1.45, "largest_change_in_a_distance_under_3.5_A_from_the_start_A": 1.28, "guest's_Bader_charge_e": -1.07}, "notes_on_the_results": {"doubts": ["From its start at the searched site the grains slid by 1.4 Å, and neighbours' distances changed by up to 1.3 Å. So the boundary has changed its form, and the added resistance includes that.", "In r²SCAN and PBEsol and LAK this cell or the clean one lacks the second, refined self-consistent run, so their difference is less sure."]}}, {"guests_per_nm2": 5.45, "guests'_spacing_along_their_rows_and_between_those_A": [2.9, 6.4], "doubts": ["Some of these results are doubtful; see the notes after them."], "results": {"r²SCAN": {"specific_resistance_fOhm_m2": 1.74, "conductance_per_fOhm_m2": 0.3665, "perfect_crystal's_ballistic_conductance_per_fOhm_m2": 1.02, "percent_of_channels_reflected": 63.9, "program's_estimate_of_the_k_sum's_error_in_the_conductance_percent": 0.7}, "PBEsol": {"specific_resistance_fOhm_m2": 1.68, "conductance_per_fOhm_m2": 0.3764, "perfect_crystal's_ballistic_conductance_per_fOhm_m2": 1.02, "percent_of_channels_reflected": 63.1, "program's_estimate_of_the_k_sum's_error_in_the_conductance_percent": 0.7}, "LAK": {"specific_resistance_fOhm_m2": 1.81, "conductance_per_fOhm_m2": 0.3574, "perfect_crystal's_ballistic_conductance_per_fOhm_m2": 1.01, "percent_of_channels_reflected": 64.8, "program's_estimate_of_the_k_sum's_error_in_the_conductance_percent": 0.7}}, "clean_boundary's_specific_resistance_fOhm_m2": {"r²SCAN": 0.817, "PBEsol": 0.783, "LAK": 0.851}, "added_resistance_fOhm_m2": {"r²SCAN": 0.928, "PBEsol": 0.895, "LAK": 0.961}, "added_as_percent_of_the_clean": {"r²SCAN": 114, "PBEsol": 114, "LAK": 113}, "agreement": "All 3 methods with a value have it raise the resistance, by 113% to 114%.", "in_r²SCAN": {"guest's_neighbours_within_1.25_times_its_shortest_bonds_A": {"Al": [1.92, 1.95, 2.03]}, "widening_over_the_clean_boundary_A": 0.59, "grains'_slide_from_the_start_A": 1.74, "largest_change_in_a_distance_under_3.5_A_from_the_start_A": 1.21, "guest's_Bader_charge_e": -1.05}, "notes_on_the_results": {"doubts": ["From its start at the searched site the grains slid by 1.7 Å, and neighbours' distances changed by up to 1.2 Å. So the boundary has changed its form, and the added resistance includes that.", "In r²SCAN and PBEsol and LAK this cell or the clean one lacks the second, refined self-consistent run, so their difference is less sure."]}}], "the_boundary": {"about": "In r²SCAN, for the clean boundary in the periodic bicrystal. A bond joins unlike atoms within 3.1 Å. An atom is disturbed if its neighbours lie, as a root mean square, over a tenth of the shortest bond from their places in either grain.", "lattice_constants_A": [2.864, 2.864, 2.864], "energy_J_m2": 1.189, "excess_volume_A3_per_A2": 0.34, "repeat's_area_A2": 18.3, "the_boundary's_plane_is": "no mirror or glide plane", "disturbed_atoms_per_nm2": 43.6, "net_bonds_missing_per_nm2": 27.3, "shortest_distances_A": {"bicrystal": {"Al–Al": 2.8, "Al–Ni": 2.37, "Ni–Ni": 2.48}, "bulk": {"Al–Al": 2.86, "Al–Ni": 2.48, "Ni–Ni": 2.86}}}, "structure_at_5.45_guests_per_nm2": {"guest's_place_among_the_atoms_between_counted_from_0": 16, "repeat_in_the_plane_A": [[2.8638, 0.0, 0.0], [0.0, 6.4036, 0.0]], "lower_crystal": {"fills_the_heights_below_A": 4.28, "vectors_A": [[2.8638, 0.0, 0.0], [0.0, 6.4036, 0.0], [0.0, -2.5614, 1.2807]], "atoms_A": [["Ni", -0.735, 4.893, 5.24], ["Al", 0.697, 4.253, 7.161]]}, "atoms_between_A": [["Al", 0.697, 2.975, 4.6], ["Ni", 2.129, 4.898, 5.239], ["Al", 0.697, 0.412, 5.89], ["Ni", 2.128, 2.335, 6.51], ["Al", 0.696, 4.267, 7.162], ["Ni", 2.128, 6.189, 7.834], ["Al", 0.696, 1.713, 8.434], ["Ni", 2.128, 3.646, 9.082], ["Al", 0.696, 5.534, 9.763], ["Ni", 2.128, 1.043, 10.333], ["Al", 0.696, 2.987, 10.972], ["Ni", 2.128, 4.877, 11.739], ["Al", 0.696, 0.457, 12.297], ["Ni", 2.128, 2.37, 12.764], ["Al", 0.696, 4.27, 13.686], ["Ni", 2.127, 6.238, 14.126], ["F", 0.694, 3.068, 15.219], ["Al", 0.694, 1.093, 15.677], ["Ni", 2.125, 5.67, 16.552], ["Al", 0.693, 3.711, 17.029], ["Ni", 2.125, 1.768, 17.732], ["Al", 0.693, 6.278, 18.379], ["Ni", 2.125, 4.328, 18.928], ["Al", 0.693, 2.434, 19.63], ["Ni", 2.124, 0.531, 20.273], ["Al", 0.692, 4.996, 20.886], ["Ni", 2.124, 3.093, 21.538], ["Al", 0.692, 1.165, 22.193], ["Ni", 2.124, 5.638, 22.805], ["Al", 0.692, 3.716, 23.464], ["Ni", 2.124, 1.786, 24.122], ["Al", 0.692, 6.268, 24.739], ["Ni", 2.124, 4.35, 25.394]], "upper_crystal": {"fills_the_heights_above_A": 25.706, "vectors_A": [[-2.8638, 0.0, 0.0], [0.0, -6.4036, 0.0], [0.0, 2.5614, 1.2807]], "atoms_A": [["Ni", 2.124, 0.51, 20.263], ["Al", 0.692, 1.15, 22.184]]}}, "run_times": ["r²SCAN relaxation between two leads, in our DFT code (54 atoms): 8 s on one H200.", "r²SCAN relaxation of a bicrystal and its third vector, in our DFT code, 4 runs (88 to 177 atoms): 15 to 18 s each on one H100.", "r²SCAN relaxation between two leads, in our DFT code, 3 runs (55 to 217 atoms): 89 to 746 s each on 32 vCPUs (AMD EPYC 9755).", "r²SCAN transmission in our DFT code, 4 runs (78 to 313 atoms): 50 to 587 s each on one H100.", "PBEsol transmission in our DFT code, 4 runs (78 to 313 atoms): 38 to 306 s each on one H100.", "LAK transmission in our DFT code, 4 runs (78 to 313 atoms): 55 to 856 s each on one H100.", "r²SCAN relaxation of a bicrystal and its third vector, in our DFT code, 2 runs (44 to 45 atoms): 26 to 318 s each on 16 vCPUs (AMD EPYC, Intel Xeon)."]}